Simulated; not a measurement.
{"series": "Ions by the loss of O from GeOBrₙ, in the gas", "what_changes": "the number of Br ligands, n", "about": "These values are gathered from the members' own records, and the series may have further members that aren't given here. A pair of members is compared in the methods that have both. The methods disagree on it if two put it in opposite orders, each by more than any stated margin, and it's otherwise too close to tell if one is within that margin. Signs are counted likewise. A percentage is null where the mean size is within the margin. Agreement between methods doesn't show that they're right.", "quantities": [{"quantity": "the threshold at 0 K of dissociative attachment, with the electron on what is lost, in eV", "methods_and_checks": ["A threshold is the least energy that an electron has to bring for the parts at rest, with no barrier or resonance calculated, and a negative one means that the step gives out energy. Single points in PySCF, in a triple-zeta basis with diffuse functions (quadruple zeta for CCSD(T)), on ωB97X-D3(BJ) structures, with a shared spin–orbit shift and, unless the value is vertical, zero-point energy. A member may never have been made. Each ion has the lowest form that any start reached. Other isomers weren't searched for, and may lie lower. Thresholds of attachment aren't checked against measurements."], "members": [{"member": "e⁻ + GeO → Ge + O⁻", "note": "One determinant may give only part of the spin–orbit lowering of the free Ge, so thresholds that produce it may be too high.", "ωB97M-V": 5.16, "PBE0-D3(BJ)": 5.09, "r²SCAN-D4": 5.26, "B2GP-PLYP-D3(BJ)": 5.42, "CCSD(T)": 5.4}, {"member": "e⁻ + GeOBr → GeBr + O⁻", "ωB97M-V": 2.5, "PBE0-D3(BJ)": 2.64, "r²SCAN-D4": 2.83, "B2GP-PLYP-D3(BJ)": 2.55, "CCSD(T)": 2.72}, {"member": "e⁻ + GeOBr2 → GeBr2 + O⁻", "note": "ωB97M-V is 0.35 eV from CCSD(T) for this value, so the main value is unsure.", "ωB97M-V": 1.77, "PBE0-D3(BJ)": 1.89, "r²SCAN-D4": 2.03, "B2GP-PLYP-D3(BJ)": 2.06, "CCSD(T)": 2.12}], "agreement": {"margin": 0.05, "all methods": {"on_each_member's_sign": {"agree": 3, "disagree": 0}, "on_each_pair's_order": {"agree": 3, "disagree": 0}}, "PBE0-D3(BJ) against ωB97M-V": {"on_each_member's_sign": {"agree": 3, "disagree": 0}, "on_each_pair's_order": {"agree": 3, "disagree": 0}, "mean_difference": 0.0633, "mean_absolute_difference_as_percent_of_the_mean_size": 3.5, "mean_absolute_difference_in_changes_between_members_as_percent_of_their_mean_size": 6.2}, "r²SCAN-D4 against ωB97M-V": {"on_each_member's_sign": {"agree": 3, "disagree": 0}, "on_each_pair's_order": {"agree": 3, "disagree": 0}, "mean_difference": 0.23, "mean_absolute_difference_as_percent_of_the_mean_size": 7.3, "mean_absolute_difference_in_changes_between_members_as_percent_of_their_mean_size": 6.8}, "B2GP-PLYP-D3(BJ) against ωB97M-V": {"on_each_member's_sign": {"agree": 3, "disagree": 0}, "on_each_pair's_order": {"agree": 3, "disagree": 0}, "mean_difference": 0.2, "mean_absolute_difference_as_percent_of_the_mean_size": 6.4, "mean_absolute_difference_in_changes_between_members_as_percent_of_their_mean_size": 7.1}, "CCSD(T) against ωB97M-V": {"on_each_member's_sign": {"agree": 3, "disagree": 0}, "on_each_pair's_order": {"agree": 3, "disagree": 0}, "mean_difference": 0.27, "mean_absolute_difference_as_percent_of_the_mean_size": 8.6, "mean_absolute_difference_in_changes_between_members_as_percent_of_their_mean_size": 3.8}}}, {"quantity": "the threshold at 0 K of dissociative ionisation, in eV", "methods_and_checks": ["A threshold is the least energy that an electron has to bring for the parts at rest, with no barrier or resonance calculated, and a negative one means that the step gives out energy. Single points in PySCF, in a triple-zeta basis with diffuse functions (quadruple zeta for CCSD(T)), on ωB97X-D3(BJ) structures, with a shared spin–orbit shift and, unless the value is vertical, zero-point energy. A member may never have been made. Each ion has the lowest form that any start reached. Other isomers weren't searched for, and may lie lower. The check that follows covers only the members that are marked as within it. On 16 measured thresholds of dissociative ionisation (of halomethanes, three hydrides and three carbonyls), ωB97M-V is off by a mean of 0.25 eV (2.1%), which passes the limit of 3% that was set beforehand, as do its trends."], "members": [{"member": "e⁻ + GeO → Ge⁺ + O + 2 e⁻", "ωB97M-V": 14.28, "PBE0-D3(BJ)": 14.29, "r²SCAN-D4": 14.71, "B2GP-PLYP-D3(BJ)": 14.51, "CCSD(T)": 14.59}, {"member": "e⁻ + GeOBr → GeBr⁺ + O + 2 e⁻", "ωB97M-V": 11.23, "PBE0-D3(BJ)": 11.35, "r²SCAN-D4": 11.72, "B2GP-PLYP-D3(BJ)": 11.19, "CCSD(T)": 11.42}, {"member": "e⁻ + GeOBr2 → GeBr2⁺ + O + 2 e⁻", "ωB97M-V": 12.88, "PBE0-D3(BJ)": 12.79, "r²SCAN-D4": 13.03, "B2GP-PLYP-D3(BJ)": 13.01, "CCSD(T)": 13.17}], "agreement": {"margin": 0.05, "all methods": {"on_each_member's_sign": {"agree": 3, "disagree": 0}, "on_each_pair's_order": {"agree": 3, "disagree": 0}}, "PBE0-D3(BJ) against ωB97M-V": {"on_each_member's_sign": {"agree": 3, "disagree": 0}, "on_each_pair's_order": {"agree": 3, "disagree": 0}, "mean_difference": 0.0133, "mean_absolute_difference_as_percent_of_the_mean_size": 0.6, "mean_absolute_difference_in_changes_between_members_as_percent_of_their_mean_size": 6.9}, "r²SCAN-D4 against ωB97M-V": {"on_each_member's_sign": {"agree": 3, "disagree": 0}, "on_each_pair's_order": {"agree": 3, "disagree": 0}, "mean_difference": 0.357, "mean_absolute_difference_as_percent_of_the_mean_size": 2.8, "mean_absolute_difference_in_changes_between_members_as_percent_of_their_mean_size": 11.1}, "B2GP-PLYP-D3(BJ) against ωB97M-V": {"on_each_member's_sign": {"agree": 3, "disagree": 0}, "on_each_pair's_order": {"agree": 3, "disagree": 0}, "mean_difference": 0.107, "mean_absolute_difference_as_percent_of_the_mean_size": 1.0, "mean_absolute_difference_in_changes_between_members_as_percent_of_their_mean_size": 8.9}, "CCSD(T) against ωB97M-V": {"on_each_member's_sign": {"agree": 3, "disagree": 0}, "on_each_pair's_order": {"agree": 3, "disagree": 0}, "mean_difference": 0.263, "mean_absolute_difference_as_percent_of_the_mean_size": 2.1, "mean_absolute_difference_in_changes_between_members_as_percent_of_their_mean_size": 3.9}}}, {"quantity": "the threshold at 0 K of dissociative attachment, with the electron on what remains, in eV", "methods_and_checks": ["A threshold is the least energy that an electron has to bring for the parts at rest, with no barrier or resonance calculated, and a negative one means that the step gives out energy. Single points in PySCF, in a triple-zeta basis with diffuse functions (quadruple zeta for CCSD(T)), on ωB97X-D3(BJ) structures, with a shared spin–orbit shift and, unless the value is vertical, zero-point energy. A member may never have been made. Each ion has the lowest form that any start reached. Other isomers weren't searched for, and may lie lower. Thresholds of attachment aren't checked against measurements."], "members": [{"member": "e⁻ + GeO → Ge⁻ + O", "ωB97M-V": 5.47, "PBE0-D3(BJ)": 5.15, "r²SCAN-D4": 5.32, "B2GP-PLYP-D3(BJ)": 5.63, "CCSD(T)": 5.52}, {"member": "e⁻ + GeOBr → GeBr⁻ + O", "ωB97M-V": 2.66, "PBE0-D3(BJ)": 2.6, "r²SCAN-D4": 2.85, "B2GP-PLYP-D3(BJ)": 2.61, "CCSD(T)": 2.72}, {"member": "e⁻ + GeOBr2 → GeBr2⁻ + O", "ωB97M-V": 1.62, "PBE0-D3(BJ)": 1.61, "r²SCAN-D4": 1.83, "B2GP-PLYP-D3(BJ)": 1.84, "CCSD(T)": 1.87}], "agreement": {"margin": 0.05, "all methods": {"on_each_member's_sign": {"agree": 3, "disagree": 0}, "on_each_pair's_order": {"agree": 3, "disagree": 0}}, "PBE0-D3(BJ) against ωB97M-V": {"on_each_member's_sign": {"agree": 3, "disagree": 0}, "on_each_pair's_order": {"agree": 3, "disagree": 0}, "mean_difference": -0.13, "mean_absolute_difference_as_percent_of_the_mean_size": 4.0, "mean_absolute_difference_in_changes_between_members_as_percent_of_their_mean_size": 8.1}, "r²SCAN-D4 against ωB97M-V": {"on_each_member's_sign": {"agree": 3, "disagree": 0}, "on_each_pair's_order": {"agree": 3, "disagree": 0}, "mean_difference": 0.0833, "mean_absolute_difference_as_percent_of_the_mean_size": 5.6, "mean_absolute_difference_in_changes_between_members_as_percent_of_their_mean_size": 9.4}, "B2GP-PLYP-D3(BJ) against ωB97M-V": {"on_each_member's_sign": {"agree": 3, "disagree": 0}, "on_each_pair's_order": {"agree": 3, "disagree": 0}, "mean_difference": 0.11, "mean_absolute_difference_as_percent_of_the_mean_size": 4.4, "mean_absolute_difference_in_changes_between_members_as_percent_of_their_mean_size": 7.0}, "CCSD(T) against ωB97M-V": {"on_each_member's_sign": {"agree": 3, "disagree": 0}, "on_each_pair's_order": {"agree": 3, "disagree": 0}, "mean_difference": 0.12, "mean_absolute_difference_as_percent_of_the_mean_size": 3.7, "mean_absolute_difference_in_changes_between_members_as_percent_of_their_mean_size": 5.2}}}]}